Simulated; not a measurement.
{"series": "The residual resistivity of NiSi (MnP type) with Si on sites of Ni", "what_changes": "their number", "about": "These values are gathered from the members' own records, and the series may have further members that aren't given here. A pair of members is compared in the methods that have both. The methods disagree on it if two put it in opposite orders, each by more than any stated margin, and it's otherwise too close to tell if one is within that margin. Signs are counted likewise. A percentage is null where the mean size is within the margin. Agreement between methods doesn't show that they're right.", "quantities": [{"quantity": "the residual resistivity, in µΩ·cm", "methods_and_checks": ["The Kubo–Greenwood formula on plane-wave DFT in VASP, with our own extrapolation from an added scattering rate η to none, in three random supercells of about 200 sites, with their atoms at rest after relaxations by a learned potential and then PBEsol. The cells' scatter leaves a value unsure by several per cent or more, in all the methods alike, so close members' order is unsure. We didn't calculate whether a crystal would hold so much disorder. We compared about 680 of our results with about 3 defects for each 100 sites, in PBEsol, with the dilute limit by another method and program, which they needn't match exactly. In hosts with ample carriers, about 530 defects with no spin gave a median of 0.99 times that limit, with four fifths between 0.78 and 1.22 times, and all between 0.3 and 2.5. Another 70 weak scatterers, whose limit is under 5 µΩ·cm, gave 0.8 to 2.3 times, and 34 that were run with spin 0.2 to 1.9. In semimetals and other hosts with few carriers, 46 gave 0.1 to 3.3 times. That leaves out the cases that we call unresolved and ten whose guests lay in another place, and no larger amount was compared. The functionals share these errors, so their spread is no bound on them. This method narrowly passed its lab check on crystals. r²SCAN (or PBEsol, for three with moments) was off by a factor of 1.32 on average, where our limit for passing is 1.35, against the measured residual resistivities of 21 crystals with 2 to 26% of vacancies or solutes. It gave 0.6 to 1.3 times the measured value, but 3.5 times for one nitride whose perfect crystal is unstable. It put in the right order all ten pairs that differ only in amount, and whose measured values differ by over 20%. None had interstitials or exchanged atoms, and none was of NiAl, TiN, Ru, Mo, Rh or Ir."], "members": [{"member": "3.1 for each 100 of all its sites, which is 6% of its Ni sites", "note": "A cell changed its shape by 3%, which a film's surroundings might not allow.", "r²SCAN": 44.6, "PBEsol": 43.0, "LDA": 42.5}, {"member": "6.2 for each 100 of all its sites, which is 12% of its Ni sites", "note": "A cell changed its shape by 6%, which a film's surroundings might not allow.", "r²SCAN": 83.7, "PBEsol": 78.8, "LDA": 77.6}, {"member": "12.0 for each 100 of all its sites, which is 24% of its Ni sites", "note": "In the relaxation up to 18 of a cell's atoms on sites moved by over 0.6 Å, so many of its defects may have changed their form, and the name says only how they began. A cell changed its shape by 12%, which a film's surroundings might not allow. So it may no longer have the named structure.", "r²SCAN": 86.6, "PBEsol": 82.3, "LDA": 81.4}], "agreement": {"margin": 2.0, "all methods": {"on_each_member's_sign": {"agree": 3, "disagree": 0}, "on_each_pair's_order": {"agree": 3, "disagree": 0}}, "PBEsol against r²SCAN": {"on_each_member's_sign": {"agree": 3, "disagree": 0}, "on_each_pair's_order": {"agree": 3, "disagree": 0}, "mean_difference": -3.6, "mean_absolute_difference_as_percent_of_the_mean_size": 5.0, "mean_absolute_difference_in_changes_between_members_as_percent_of_their_mean_size": 7.9}, "LDA against r²SCAN": {"on_each_member's_sign": {"agree": 3, "disagree": 0}, "on_each_pair's_order": {"agree": 3, "disagree": 0}, "mean_difference": -4.47, "mean_absolute_difference_as_percent_of_the_mean_size": 6.2, "mean_absolute_difference_in_changes_between_members_as_percent_of_their_mean_size": 9.5}}}]}